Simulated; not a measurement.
{"formula": "Li10B14O25Br2", "space_group": "F23", "property": "spin–orbit splittings at the band edges", "method": {"name": "r²SCAN with spin–orbit coupling", "program": "dft", "known_error": "In our tests on 11 semiconductors with no atom heavier than tellurium, r²SCAN's split-off energies were typically 5% under the measured ones (in Carrier and Wei, arXiv:cond-mat/0403409), while its gaps are usually too narrow, and its spin splittings have had only one test against measurement (Sakano et al., arXiv:1205.3005)."}, "notes": ["The bands, and so the gap, were made self-consistent with spin–orbit coupling, with no atom moved.", "Coordinates of k are in the reciprocal axes of the conventional cell.", "The remaining notes are on the crystal's structure and ground state.", "The gap in r²SCAN is typically 20 to 30% too narrow, by our tests."], "structure": {"cell": {"a": 12.153}, "sites": [["Li", "16e", 0.119, 0.119, 0.119], ["Li", "24f", 0.2876, 0, 0], ["B", "16e", 0.3311, 0.3311, 0.3311], ["B", "16e", 0.8504, 0.8504, 0.8504], ["B", "24g", 0.5008, 0.25, 0.25], ["O", "4c", 0.25, 0.25, 0.25], ["O", "48h", 0.0678, 0.1516, 0.7723], ["O", "48h", 0.0703, 0.2313, 0.347], ["Br", "4a", 0, 0, 0], ["Br", "4b", 0.5, 0.5, 0.5]], "relaxed_in": "r²SCAN", "starting_structure": "a guess, made by putting other elements into another crystal's structure, and relaxing or resizing it with learned potentials"}, "values": {"r²SCAN_gap_without_the_coupling_eV": 6.86, "r²SCAN_gap_with_the_coupling_eV": 6.8, "valence_top_at": "near k = (0.67, 0, 0)", "conduction_bottom_at": "Γ", "valence_spin_splitting_meV": 37, "valence_spin_splitting_coefficient_α_eV_Å": 0.13, "conduction_spin_splitting_meV": 0, "conduction_spin_splitting_coefficient_α_eV_Å": "under 0.05"}, "ground_state": {"method": "r²SCAN", "program": "dft", "energy_above_hull_meV_per_atom": 0, "magnetic_order": "none"}, "notes_on_the_results": {"notes": ["Without the coupling, neither edge is a threefold level that lies clear of the other bands, so no split-off energy is given.", "Spins at the valence edge: the band's two branches lie 37 meV apart. The edge lies 0.172 Å⁻¹ from X, where time reversal makes them meet, and 17 meV higher than the band there. Near X they part by 2αk, with a linear coefficient α of 0.13 eV Å along [1 0 0], 0.08 along [0 0 1], and next to nothing at right angles to both. The spins point towards the point or away from it, in a radial pattern, one way where k lies along [0 0 1] and the other way where it lies across that. Their component along any one axis makes up at most 88% of their squared length, with each direction of k weighted by its splitting squared. The points that are equivalent to it, or nearly, have other axes, and over them all the share is 33%. Rashba's pattern makes up 0% of the spins' squared length, with the same weights.", "Spins at the conduction edge: the band's two branches lie within 1 meV of each other. Near Γ they have no splitting that is linear in k, or one with a coefficient under 0.05 eV Å."]}, "run_times": {"this_property": ["r²SCAN+SOC single point with band energies (51 atoms, 3×3×3 k-mesh, with a search for the band edges over many further k-points): 90 s on 16 vCPUs (Intel Xeon)."]}}